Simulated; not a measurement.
{"material": "amorphous SiO₂/largely crystalline HfO₂ with an oxide layer of 75% Ce and 25% Ac", "family": "dipole layers between amorphous silica and largely crystalline hafnia", "design": {"dopant": "Ac", "codopant": "Ce", "share": 75}, "added_cations_1e14_per_cm2": {"Ac": 1.81, "Ce": 5.44}, "method": "Learned potentials made this structure. NEP89 quenched the two films, and PET-MAD relaxed them, and then, with every mass set to 25 u, melted the middle of the stack at 5000 K, held it at 3200 K for 4.5 ps, cooled it to 1400 K in 9 ps and then to 100 K, and relaxed it. r²SCAN at 500 eV (PAW, Γ point, dipole correction) then relaxed it for up to 12 steps, towards 0.12 eV/Å. Atoms tagged 0 stayed where the potentials put them, and those tagged 2 moved as one body. The undoped stacks' and crystalline oxides' values were calculated beforehand in the DFT code, with the same PAW files. A threshold shift is the vacuum step of a blank, which is the same stack with a layer of HfO₂, less this stack's.", "check_against_measurements": "This method missed its check: for six elements, differences between mean shifts were 0.32 V off, where 0.25 was allowed and predicting no change gives 0.44. That supports a large change's direction, and not its size. The other quantities are unchecked. No measured shift was compared for Ac. No measured shift was compared for Ce.", "limits": "There is no silicon channel, gate metal or fixed charge, and the layer was put at the interface by hand. The potentials have no explicit long-range electrostatics. PET-MAD's energies favour large dipoles more than r²SCAN's do, so it probably exaggerates differences between layers. The slab's free faces can set its gap. The melt's height is fixed by an assumed volume for each oxide, which the added thickness mostly repeats.", "note": "This is one small glass. Its step scatters from glass to glass by 0.6 to 1.2 V, depending on the layer, so only the mean of many is a prediction. A state's shares are as the DFT code divides it among the atoms, and another division would give other shares.", "zero_of_the_shifts": "The blank only adds HfO₂ to HfO₂, which should shift nothing, yet its vacuum step lies 0.26 ± 0.05 V from that of the stack with no layer, for an unknown cause. So the zero of these shifts is unsure by about that much, and those from the blank were mostly more negative than the measured ones.", "threshold_shift_of_all_cells_V": {"mean": -0.595, "standard_error": 0.069, "cells": 121, "mean_from_the_stack_with_no_layer": -0.328}, "r2SCAN": {"vacuum_step_hafnia_less_silica_eV": -0.546, "slab_gap_eV": 0.261, "highest_filled_state_shares": {"O": 0.95, "Si": 0.0, "Hf": 0.05, "Ce": 0.0, "Ac": 0.0}, "lowest_empty_state_shares": {"O": 0.04, "Si": 0.0, "Hf": 0.0, "Ce": 0.96, "Ac": 0.0}, "threshold_shift_V": -0.684, "largest_force_left_eV_per_angstrom": 0.063, "dopants": {"Ac": {"effective_coordination_number": 5.79, "oxygen_bond_angstrom": 2.536, "share_of_its_oxygens_on_Si": 0.38, "share_of_its_oxygens_on_Hf": 0.46}, "Ce": {"effective_coordination_number": 5.17, "oxygen_bond_angstrom": 2.255, "share_of_its_oxygens_on_Si": 0.4, "share_of_its_oxygens_on_Hf": 0.48}}, "Si_O_Si_bridges": 39, "oxygens_on_one_Si": 18, "O_O_bonds": 0}, "structure_from_the_learned_potentials": {"cell_angstrom": [10.5, 10.5, 30.0], "elements": "O Si O O Si Si O O O O O Si O Si O Si O O Si O O O O Si Si O Si O Si O Si O O O Si Si O O Si O O O Si O Si O Si Si Si O O O Si Si O O O Si O O O O O O O Si O O O O O O O O O Hf Hf O O O O O O O O Hf O O O O O O O Hf O O O O O O Hf Hf O O O O Hf O Hf Hf O O O Hf Hf O O O O Hf O O O Hf O Hf O O O Hf Hf Hf O Hf O Hf O Hf Hf Hf Hf O O Hf O Ce Ac O O O O O Ce Ce O O O O Ac O O O O Ce Ce Ce O", "tags": "10000011001001100010110110111100101010111001000100110000111000100000101021221112222212211222121221111221111112211112122111212222222222111122111111111111111111111111111", "positions_angstrom": [[8.921, 9.451, 9.895], [5.124, 1.172, 6.463], [5.323, 3.706, 8.801], [8.865, 1.651, 6.166], [7.66, 2.62, 6.685], [10.136, 1.412, 7.136], [8.455, 5.266, 11.437], [3.463, 0.006, 10.995], [8.237, 4.099, 6.433], [4.528, 6.225, 8.807], [9.889, 9.727, 12.293], [8.641, 9.618, 8.293], [7.549, 8.554, 5.442], [2.921, 10.367, 15.512], [3.336, 2.912, 12.095], [0.167, 6.698, 8.827], [8.772, 8.165, 7.591], [3.753, 8.69, 9.268], [2.714, 9.924, 9.669], [9.89, 0.076, 8.015], [8.832, 2.939, 10.6], [5.278, 4.11, 16.963], [0.75, 8.021, 8.031], [9.21, 6.653, 11.664], [2.588, 7.356, 15.796], [2.434, 0.303, 8.327], [6.277, 7.888, 11.524], [7.855, 7.622, 11.966], [2.292, 3.838, 11.242], [3.277, 4.485, 10.156], [5.025, 7.752, 8.852], [9.002, 6.321, 5.623], [6.022, 1.626, 10.472], [10.246, 2.674, 8.165], [10.265, 9.972, 10.762], [6.013, 2.256, 8.998], [2.72, 7.198, 14.136], [3.163, 4.462, 7.404], [10.218, 2.511, 9.865], [5.017, 6.932, 11.96], [5.888, 9.274, 12.311], [3.552, 1.296, 6.083], [1.809, 5.321, 7.102], [1.872, 5.074, 12.217], [9.44, 5.14, 6.651], [1.423, 5.681, 8.655], [2.34, 0.419, 6.717], [9.19, 3.415, 14.828], [8.935, 7.883, 5.983], [7.305, 10.165, 7.569], [1.305, 9.34, 10.363], [7.781, 3.799, 15.552], [4.047, 4.688, 8.796], [1.264, 8.144, 6.482], [5.156, 1.198, 8.101], [0.493, 4.634, 6.381], [6.241, 7.983, 9.9], [8.171, 3.737, 11.876], [0.012, 1.014, 10.354], [9.471, 5.82, 8.129], [0.996, 1.225, 6.312], [10.416, 8.448, 5.578], [10.046, 3.889, 18.791], [2.024, 6.709, 6.235], [6.22, 2.295, 5.973], [6.49, 9.203, 6.52], [7.465, 2.416, 8.289], [5.609, 8.139, 7.376], [10.138, 6.992, 10.343], [2.268, 9.375, 6.195], [0.976, 3.319, 10.481], [5.518, 10.246, 5.786], [4.55, 5.073, 24.508], [3.18, 5.106, 19.735], [7.034, 10.322, 22.741], [8.509, 3.322, 24.128], [10.13, 6.845, 20.378], [5.752, 1.232, 20.638], [5.702, 6.569, 18.73], [1.785, 3.319, 22.742], [4.552, 8.571, 24.505], [7.032, 3.323, 22.745], [9.757, 3.33, 22.54], [4.553, 1.572, 24.505], [8.679, 6.406, 17.204], [5.92, 5.073, 23.035], [4.51, 10.324, 22.548], [6.453, 9.716, 18.742], [3.282, 10.118, 13.906], [1.785, 6.819, 22.744], [2.11, 1.567, 24.555], [9.804, 1.574, 24.494], [6.597, 3.53, 12.209], [0.671, 5.069, 23.027], [2.657, 8.908, 16.181], [7.364, 8.573, 24.556], [2.109, 5.066, 24.557], [0.706, 1.978, 20.807], [9.414, 9.344, 16.129], [10.297, 4.6, 15.218], [1.634, 3.696, 19.602], [0.674, 8.568, 23.025], [4.506, 6.824, 22.55], [0.667, 6.653, 18.688], [1.648, 4.241, 17.637], [8.083, 1.271, 17.059], [6.878, 6.643, 20.41], [9.842, 2.041, 15.345], [8.203, 8.449, 17.59], [0.675, 1.568, 23.024], [7.365, 1.571, 24.555], [10.114, 6.704, 13.001], [3.621, 6.629, 16.815], [10.13, 0.63, 16.788], [7.39, 1.054, 18.97], [2.11, 8.57, 24.556], [6.032, 8.426, 20.981], [7.034, 6.822, 22.746], [1.787, 10.319, 22.739], [1.128, 5.676, 13.993], [3.59, 8.624, 19.481], [8.494, 5.434, 20.673], [9.803, 5.074, 24.501], [9.081, 3.477, 20.492], [9.805, 8.57, 24.496], [8.51, 6.82, 24.129], [4.505, 3.327, 22.55], [9.757, 6.823, 22.54], [7.363, 5.072, 24.558], [3.255, 3.318, 24.134], [8.511, 10.32, 24.126], [5.922, 1.571, 23.034], [9.76, 10.322, 22.54], [3.257, 10.318, 24.131], [0.364, 8.706, 20.816], [3.708, 6.772, 18.818], [3.214, 2.516, 19.175], [5.025, 9.847, 20.124], [3.257, 6.818, 24.134], [5.923, 8.572, 23.033], [10.392, 0.187, 20.121], [0.563, 4.984, 20.919], [6.898, 8.073, 16.16], [10.468, 5.41, 17.316], [4.163, 0.708, 16.085], [5.105, 3.33, 19.696], [8.183, 9.394, 13.929], [8.758, 1.373, 20.452], [0.721, 0.885, 18.417], [1.117, 6.642, 15.931], [5.845, 5.036, 20.951], [5.732, 5.838, 14.458], [4.507, 4.778, 13.236], [6.437, 5.792, 16.427], [7.333, 3.183, 19.485], [2.732, 4.569, 14.631], [1.566, 0.719, 15.775], [4.898, 2.814, 14.304], [3.011, 2.91, 16.33], [9.081, 10.104, 18.616], [5.697, 1.788, 18.029], [6.792, 0.86, 14.032], [9.079, 3.41, 13.201], [5.293, 1.477, 12.445], [6.29, 2.016, 15.965], [3.48, 8.723, 12.394], [8.438, 7.661, 19.528]]}, "structure_after_r2SCAN": {"cell_angstrom": [10.5, 10.5, 30.0], "elements": "O Si O O Si Si O O O O O Si O Si O Si O O Si O O O O Si Si O Si O Si O Si O O O Si Si O O Si O O O Si O Si O Si Si Si O O O Si Si O O O Si O O O O O O O Si O O O O O O O O O Hf Hf O O O O O O O O Hf O O O O O O O Hf O O O O O O Hf Hf O O O O Hf O Hf Hf O O O Hf Hf O O O O Hf O O O Hf O Hf O O O Hf Hf Hf O Hf O Hf O Hf Hf Hf Hf O O Hf O Ce Ac O O O O O Ce Ce O O O O Ac O O O O Ce Ce Ce O", "tags": "10000011001001100010110110111100101010111001000100110000111000100000101021221112222212211222121221111221111112211112122111212222222222111122111111111111111111111111111", "positions_angstrom": [[8.923, 9.468, 9.895], [5.124, 1.172, 6.463], [5.323, 3.706, 8.801], [8.865, 1.651, 6.166], [7.66, 2.62, 6.685], [10.136, 1.412, 7.136], [8.378, 5.407, 11.254], [3.474, 0.061, 10.925], [8.237, 4.099, 6.433], [4.528, 6.225, 8.807], [10.008, 9.709, 12.257], [8.641, 9.618, 8.293], [7.549, 8.554, 5.442], [3.124, 10.616, 15.294], [3.323, 2.932, 12.117], [0.167, 6.698, 8.827], [8.772, 8.165, 7.591], [3.753, 8.69, 9.268], [2.712, 9.925, 9.633], [9.89, 0.076, 8.015], [8.843, 3.016, 10.554], [5.556, 4.425, 16.928], [0.75, 8.021, 8.031], [9.197, 6.734, 11.604], [2.737, 7.623, 15.603], [2.434, 0.303, 8.327], [6.324, 7.991, 11.457], [7.873, 7.732, 11.936], [2.303, 3.861, 11.247], [3.306, 4.476, 10.161], [5.025, 7.752, 8.852], [9.002, 6.321, 5.623], [6.044, 1.652, 10.476], [10.246, 2.674, 8.165], [10.294, 9.987, 10.725], [6.013, 2.256, 8.998], [2.868, 7.433, 13.935], [3.163, 4.462, 7.404], [10.23, 2.54, 9.856], [5.04, 7.046, 11.856], [5.871, 9.372, 12.211], [3.552, 1.296, 6.083], [1.809, 5.321, 7.102], [1.902, 5.161, 12.133], [9.44, 5.14, 6.651], [1.423, 5.681, 8.655], [2.34, 0.419, 6.717], [9.345, 3.671, 14.67], [8.935, 7.883, 5.983], [7.305, 10.165, 7.569], [1.322, 9.354, 10.317], [7.967, 4.095, 15.421], [4.047, 4.688, 8.796], [1.264, 8.144, 6.482], [5.156, 1.198, 8.101], [0.493, 4.634, 6.381], [6.28, 8.034, 9.84], [8.172, 3.886, 11.766], [-0.004, 1.04, 10.348], [9.471, 5.82, 8.129], [0.996, 1.225, 6.312], [10.416, 8.448, 5.578], [10.342, 4.261, 18.599], [2.024, 6.709, 6.235], [6.22, 2.295, 5.973], [6.49, 9.203, 6.52], [7.465, 2.416, 8.289], [5.609, 8.139, 7.376], [10.165, 7.062, 10.321], [2.268, 9.375, 6.195], [0.993, 3.333, 10.483], [5.518, 10.246, 5.786], [5.048, 5.513, 24.181], [3.576, 5.507, 19.492], [7.532, 10.762, 22.413], [9.007, 3.762, 23.8], [10.514, 7.312, 20.099], [6.209, 1.631, 20.359], [6.042, 6.997, 18.433], [2.282, 3.759, 22.414], [5.05, 9.011, 24.177], [7.529, 3.763, 22.418], [10.255, 3.771, 22.213], [5.05, 2.012, 24.178], [8.862, 6.706, 17.075], [6.417, 5.513, 22.708], [5.008, 10.764, 22.22], [6.839, 10.072, 18.428], [3.533, 10.336, 13.701], [2.282, 7.259, 22.416], [2.608, 2.007, 24.228], [10.302, 2.014, 24.166], [6.611, 3.65, 12.129], [1.169, 5.51, 22.699], [2.76, 9.18, 15.947], [7.862, 9.014, 24.229], [2.607, 5.507, 24.229], [1.2, 2.345, 20.523], [9.611, 9.646, 15.938], [10.471, 4.813, 15.107], [1.969, 4.1, 19.408], [1.172, 9.008, 22.697], [5.004, 7.264, 22.222], [0.963, 7.08, 18.376], [1.926, 4.654, 17.458], [8.348, 1.627, 16.839], [7.238, 7.088, 20.117], [9.999, 2.27, 15.059], [8.403, 8.86, 17.418], [1.172, 2.009, 22.696], [7.863, 2.011, 24.228], [10.1, 6.738, 12.934], [3.831, 6.957, 16.581], [10.376, 0.934, 16.536], [7.775, 1.448, 18.775], [2.608, 9.01, 24.228], [6.437, 8.887, 20.66], [7.531, 7.262, 22.418], [2.285, 10.76, 22.411], [1.217, 5.866, 13.87], [3.965, 9.032, 19.216], [8.876, 5.892, 20.394], [10.301, 5.515, 24.174], [9.341, 3.931, 20.262], [10.302, 9.011, 24.169], [9.008, 7.26, 23.801], [5.002, 3.768, 22.223], [10.255, 7.263, 22.212], [7.86, 5.512, 24.231], [3.753, 3.758, 23.807], [9.009, 10.761, 23.798], [6.42, 2.012, 22.706], [10.258, 10.763, 22.212], [3.755, 10.758, 23.804], [0.812, 9.146, 20.483], [4.035, 7.173, 18.564], [3.552, 2.922, 18.936], [5.384, 10.279, 19.836], [3.754, 7.258, 23.807], [6.42, 9.013, 22.706], [10.802, 0.624, 19.843], [0.992, 5.471, 20.616], [7.172, 8.341, 15.901], [10.693, 5.744, 17.153], [4.386, 0.883, 15.903], [5.444, 3.751, 19.442], [8.239, 9.545, 13.858], [9.177, 1.818, 20.205], [1.043, 1.366, 18.082], [1.265, 6.933, 15.709], [6.285, 5.443, 20.631], [5.877, 6.048, 14.319], [4.602, 4.953, 13.191], [6.748, 6.074, 16.266], [7.68, 3.566, 19.14], [2.872, 4.825, 14.53], [1.786, 1.003, 15.471], [5.001, 3.065, 14.254], [3.168, 3.088, 16.288], [9.442, 10.498, 18.385], [5.938, 2.018, 17.844], [6.814, 1.071, 13.883], [9.153, 3.712, 13.06], [5.287, 1.614, 12.462], [6.487, 2.309, 15.85], [3.587, 8.826, 12.28], [8.805, 8.126, 19.305]]}, "run_times": ["melt and quench of 2 cells with the learned potential PET-MAD, 64 runs (167 atoms): 2,176 to 5,663 s each on 4 vCPUs (AMD EPYC, Intel Xeon).", "r²SCAN relaxation, 126 runs (167 atoms): 623 to 8,731 s each on 16 vCPUs (AMD EPYC, Intel Xeon).", "HSE06 single point, 4 runs (167 atoms): 1,169 to 1,828 s each on 16 vCPUs (AMD EPYC, Intel Xeon).", "r²SCAN relaxation, with no result as it passed its time limit: 21,604 s on 16 vCPUs (Intel Xeon)."]}